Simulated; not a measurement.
{"formula": "CaMnOSe", "space_group": "Pnma", "property": "altermagnetism and spin splitting", "method": {"name": "r²SCAN", "program": "dft", "known_error": "Its classing of a given order agreed with a second analysis for all 137 antiferromagnets in our tests, so it is as sure as the calculated order and structure."}, "notes": ["The remaining notes are on the crystal's structure and ground state.", "r²SCAN can choose the wrong magnetic order, or give one to a crystal that really has none."], "caution": "The crystal's structure or ground state is in some doubt; see the notes after the results.", "values": {"is_altermagnet": false, "largest_spin_moment_within_a_sphere_μB": 3.73, "best_other_order_less_best_altermagnet_meV_per_magnetic_atom": -43}, "structure": {"cell": {"a": 5.948, "b": 3.881, "c": 13.531}, "sites": [["Ca", "4c", 0.2455, 0.25, 0.0872], ["Mn", "4c", 0.1339, 0.25, 0.7996], ["O", "4c", 0.3047, 0.25, 0.6763], ["Se", "4c", 0.2407, 0.25, 0.4121]], "relaxed_in": "r²SCAN", "starting_structure": "a calculated one from the Open Quantum Materials Database"}, "ground_state": {"method": "r²SCAN", "program": "dft", "energy_above_hull_meV_per_atom": 0, "magnetic_order": "antiferromagnetic"}, "notes_on_the_results": {"notes": ["In the calculated order, spins are opposed in all of the Mn–Mn pairs at 3.26 Å and in all at 3.88 Å. The real crystal's pattern can be another.", "It isn't an altermagnet, since a translation takes one spin's atoms to the other's, which makes the two spins' bands the same at every k-point. Of the orders that were searched, the best altermagnet lies 43 meV per Mn higher. That compares the best order of each sort on the structure and k-points of the search's rougher runs, and so leaves out what each gains by relaxing.", "The remaining notes are on the crystal's structure and ground state.", "Without a U, the gap in r²SCAN of a compound with moments on an open d shell can be several times too narrow."]}}